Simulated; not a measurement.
{"material": "amorphous SiO₂/largely crystalline HfO₂ with an oxide layer of 75% Ca and 25% Ra", "family": "dipole layers between amorphous silica and largely crystalline hafnia", "design": {"dopant": "Ca", "codopant": "Ra", "share": 25}, "added_cations_1e14_per_cm2": {"Ca": 5.44, "Ra": 1.81}, "method": "Learned potentials made this structure. NEP89 quenched the two films, and PET-MAD relaxed them, and then, with every mass set to 25 u, melted the middle of the stack at 5000 K, held it at 3200 K for 4.5 ps, cooled it to 1400 K in 9 ps and then to 100 K, and relaxed it. r²SCAN at 500 eV (PAW, Γ point, dipole correction) then relaxed it for up to 12 steps, towards 0.12 eV/Å. Atoms tagged 0 stayed where the potentials put them, and those tagged 2 moved as one body. The undoped stacks' and crystalline oxides' values were calculated beforehand in the DFT code, with the same PAW files. A threshold shift is the vacuum step of a blank, which is the same stack with a layer of HfO₂, less this stack's.", "check_against_measurements": "This method missed its check: for six elements, differences between mean shifts were 0.32 V off, where 0.25 was allowed and predicting no change gives 0.44. That supports a large change's direction, and not its size. The other quantities are unchecked. No measured shift was compared for Ca. No measured shift was compared for Ra.", "limits": "There is no silicon channel, gate metal or fixed charge, and the layer was put at the interface by hand. The potentials have no explicit long-range electrostatics. PET-MAD's energies favour large dipoles more than r²SCAN's do, so it probably exaggerates differences between layers. The slab's free faces can set its gap. The melt's height is fixed by an assumed volume for each oxide, which the added thickness mostly repeats.", "note": "This is one small glass. Its step scatters from glass to glass by 0.6 to 1.2 V, depending on the layer, so only the mean of many is a prediction. A state's shares are as the DFT code divides it among the atoms, and another division would give other shares.", "zero_of_the_shifts": "The blank only adds HfO₂ to HfO₂, which should shift nothing, yet its vacuum step lies 0.26 ± 0.05 V from that of the stack with no layer, for an unknown cause. So the zero of these shifts is unsure by about that much, and those from the blank were mostly more negative than the measured ones.", "threshold_shift_of_all_cells_V": {"mean": -1.107, "standard_error": 0.083, "cells": 127, "mean_from_the_stack_with_no_layer": -0.846}, "r2SCAN": {"vacuum_step_hafnia_less_silica_eV": -0.464, "slab_gap_eV": 4.435, "highest_filled_state_shares": {"O": 0.95, "Si": 0.0, "Hf": 0.04, "Ca": 0.0, "Ra": 0.0}, "lowest_empty_state_shares": {"O": 0.61, "Si": 0.06, "Hf": 0.23, "Ca": 0.07, "Ra": 0.03}, "threshold_shift_V": -1.176, "largest_force_left_eV_per_angstrom": 0.095, "dopants": {"Ca": {"effective_coordination_number": 4.96, "oxygen_bond_angstrom": 2.368, "share_of_its_oxygens_on_Si": 0.56, "share_of_its_oxygens_on_Hf": 0.59}, "Ra": {"effective_coordination_number": 7.69, "oxygen_bond_angstrom": 2.913, "share_of_its_oxygens_on_Si": 0.12, "share_of_its_oxygens_on_Hf": 0.94}}, "Si_O_Si_bridges": 43, "oxygens_on_one_Si": 11, "O_O_bonds": 0}, "HSE06_on_that_structure": {"vacuum_step_hafnia_less_silica_eV": -0.566, "slab_gap_eV": 5.461}, "structure_from_the_learned_potentials": {"cell_angstrom": [10.5, 10.5, 29.0], "elements": "O O Si O Si O Si O O O O Si O Si O O Si O O O O O O Si O O O O Si O O O Si Si Si O O Si O O Si O Si O O Si Si O O Si O Si Si O Si Si O O O O O O O O O O O Si O O Si Si O O Hf Hf O O O Hf Hf O O O O Hf Hf O Hf O Hf Hf O O O O O O O Hf Hf O O O O O O O O O Hf Hf O O O Hf Hf O O Hf O Hf O O O O Hf O Hf Hf O Hf Hf O O O O O Hf O Hf O O O O Ca O O Ca Ca Ca Ca O O Ra Ra Ca O O O", "tags": "0000110011101101010100000011000010000101101100111010111101000110010010101112212211121221222121112122111121111221121212222122211122211222121212211111111111111111", "positions_angstrom": [[2.664, 7.051, 7.531], [5.564, 3.476, 8.002], [6.219, 0.589, 7.032], [2.446, 10.055, 8.942], [5.982, 2.735, 14.208], [6.073, 1.423, 10.54], [6.163, 3.412, 6.502], [1.375, 8.033, 5.498], [9.894, 8.558, 11.82], [6.719, 6.635, 10.176], [0.136, 10.265, 10.168], [8.824, 4.387, 7.32], [5.596, 9.109, 10.63], [4.945, 2.213, 11.447], [7.292, 1.156, 8.144], [8.589, 6.132, 13.186], [5.41, 6.345, 6.008], [4.097, 7.006, 9.92], [6.736, 7.254, 5.699], [8.15, 10.371, 10.381], [0.376, 8.959, 7.75], [8.032, 5.595, 8.0], [9.531, 3.603, 8.56], [0.558, 3.048, 8.582], [3.46, 4.846, 8.581], [6.916, 9.828, 6.298], [4.538, 2.693, 14.888], [5.797, 3.075, 12.577], [0.179, 8.973, 6.151], [4.008, 6.889, 5.314], [3.392, 2.081, 8.602], [5.607, 4.732, 5.685], [9.843, 2.633, 11.154], [7.649, 8.38, 6.49], [3.836, 6.4, 8.458], [9.908, 4.815, 6.179], [5.872, 1.86, 6.035], [9.461, 10.151, 11.395], [5.21, 6.528, 7.607], [1.198, 7.917, 10.017], [9.952, 5.31, 12.936], [7.77, 8.082, 8.1], [5.414, 7.577, 10.694], [9.298, 6.812, 9.919], [9.162, 8.438, 5.852], [3.307, 0.58, 7.98], [7.931, 6.804, 9.064], [5.598, 6.433, 14.743], [9.985, 1.26, 12.055], [0.934, 4.253, 6.074], [2.381, 0.724, 15.791], [4.21, 3.451, 8.866], [7.497, 1.217, 9.763], [4.098, 1.11, 12.217], [1.025, 9.331, 9.192], [5.215, 7.756, 13.865], [0.987, 2.714, 5.452], [4.428, 3.415, 10.486], [1.383, 4.032, 7.603], [1.86, 5.415, 5.441], [4.829, 0.07, 7.728], [0.674, 2.873, 10.208], [8.425, 2.423, 10.367], [2.594, 0.757, 6.525], [7.766, 3.491, 6.52], [0.202, 5.102, 14.36], [0.278, 0.039, 5.645], [2.464, 6.873, 5.911], [5.346, 7.094, 12.302], [0.528, 1.597, 7.834], [10.472, 7.342, 10.904], [1.073, 1.298, 6.304], [3.157, 2.087, 18.602], [5.111, 1.396, 17.12], [8.967, 6.56, 18.076], [2.532, 8.706, 23.265], [1.061, 8.709, 21.871], [0.322, 5.487, 17.785], [9.032, 8.717, 21.664], [2.533, 1.704, 23.264], [0.439, 0.18, 16.301], [0.422, 1.56, 17.833], [5.343, 5.055, 17.179], [1.386, 10.457, 23.686], [5.554, 3.404, 19.908], [2.532, 5.202, 23.262], [10.449, 3.455, 22.149], [10.103, 2.281, 15.279], [7.786, 5.208, 23.249], [3.83, 6.955, 23.635], [5.195, 6.956, 22.159], [3.346, 2.281, 16.486], [3.829, 10.455, 23.64], [0.66, 3.468, 19.988], [0.82, 8.985, 17.226], [2.045, 3.794, 16.312], [9.032, 1.706, 21.667], [8.781, 10.335, 15.798], [1.064, 5.205, 21.866], [5.193, 10.456, 22.162], [5.222, 5.274, 19.157], [2.293, 10.092, 19.454], [4.602, 8.708, 17.606], [6.364, 8.867, 14.166], [3.778, 8.71, 21.679], [7.361, 5.719, 18.794], [6.89, 4.027, 14.583], [3.244, 5.074, 18.842], [10.47, 6.84, 19.995], [6.308, 8.708, 21.866], [5.196, 3.455, 22.159], [0.594, 8.764, 19.228], [8.113, 7.044, 16.294], [6.31, 1.704, 21.872], [7.109, 0.993, 18.765], [10.451, 6.957, 22.148], [3.881, 8.712, 19.419], [9.083, 6.96, 23.617], [6.64, 10.454, 23.684], [7.785, 8.708, 23.251], [9.036, 5.208, 21.664], [1.454, 1.494, 19.508], [1.385, 3.456, 23.686], [9.081, 10.459, 23.627], [3.782, 1.703, 21.678], [2.251, 7.458, 19.179], [9.024, 0.968, 14.193], [9.057, 8.456, 18.606], [7.787, 1.705, 23.255], [10.447, 10.459, 22.152], [3.83, 3.452, 23.635], [5.202, 1.535, 19.084], [0.094, 4.049, 16.033], [6.31, 5.208, 21.865], [6.641, 3.46, 23.68], [1.388, 6.954, 23.68], [5.064, 7.079, 20.027], [9.08, 3.458, 23.62], [1.44, 5.377, 19.511], [3.782, 5.202, 21.678], [6.917, 5.408, 16.054], [1.064, 1.708, 21.87], [6.642, 6.958, 23.678], [10.373, 0.03, 20.057], [8.454, 10.094, 12.812], [2.608, 10.413, 13.635], [0.352, 10.306, 14.299], [9.619, 3.851, 12.218], [8.677, 8.241, 14.252], [6.689, 5.231, 12.505], [7.752, 9.651, 19.911], [6.247, 10.268, 12.312], [0.415, 6.141, 11.901], [3.756, 8.408, 14.094], [3.036, 6.957, 16.356], [8.45, 3.069, 19.158], [6.383, 10.17, 16.356], [5.133, 10.285, 20.056], [8.665, 4.466, 16.743], [6.921, 1.4, 14.31]]}, "structure_after_r2SCAN": {"cell_angstrom": [10.5, 10.5, 29.0], "elements": "O O Si O Si O Si O O O O Si O Si O O Si O O O O O O Si O O O O Si O O O Si Si Si O O Si O O Si O Si O O Si Si O O Si O Si Si O Si Si O O O O O O O O O O O Si O O Si Si O O Hf Hf O O O Hf Hf O O O O Hf Hf O Hf O Hf Hf O O O O O O O Hf Hf O O O O O O O O O Hf Hf O O O Hf Hf O O Hf O Hf O O O O Hf O Hf Hf O Hf Hf O O O O O Hf O Hf O O O O Ca O O Ca Ca Ca Ca O O Ra Ra Ca O O O", "tags": "0000110011101101010100000011000010000101101100111010111101000110010010101112212211121221222121112122111121111221121212222122211122211222121212211111111111111111", "positions_angstrom": [[2.664, 7.051, 7.531], [5.564, 3.476, 8.002], [6.219, 0.589, 7.032], [2.446, 10.055, 8.942], [6.222, 2.691, 14.1], [6.117, 1.388, 10.483], [6.163, 3.412, 6.502], [1.375, 8.033, 5.498], [9.969, 8.488, 11.755], [6.76, 6.613, 10.136], [0.168, 10.231, 10.133], [8.824, 4.387, 7.32], [5.628, 9.08, 10.638], [5.037, 2.199, 11.418], [7.292, 1.156, 8.144], [8.78, 6.092, 13.152], [5.41, 6.345, 6.008], [4.125, 6.998, 9.914], [6.736, 7.254, 5.699], [8.197, 10.318, 10.353], [0.376, 8.959, 7.75], [8.032, 5.595, 8.0], [9.531, 3.603, 8.56], [0.558, 3.048, 8.582], [3.46, 4.846, 8.581], [6.916, 9.828, 6.298], [4.797, 2.686, 14.798], [5.968, 3.05, 12.483], [0.179, 8.973, 6.151], [4.008, 6.889, 5.314], [3.392, 2.081, 8.602], [5.607, 4.732, 5.685], [9.901, 2.582, 11.136], [7.649, 8.38, 6.49], [3.836, 6.4, 8.458], [9.908, 4.815, 6.179], [5.872, 1.86, 6.035], [9.524, 10.091, 11.362], [5.21, 6.528, 7.607], [1.261, 7.874, 9.95], [10.12, 5.252, 12.864], [7.77, 8.082, 8.1], [5.462, 7.544, 10.681], [9.355, 6.779, 9.861], [9.162, 8.438, 5.852], [3.307, 0.58, 7.98], [7.965, 6.804, 9.053], [5.862, 6.322, 14.627], [10.067, 1.207, 12.003], [0.934, 4.253, 6.074], [2.603, 0.625, 15.558], [4.21, 3.451, 8.866], [7.547, 1.171, 9.752], [4.22, 1.089, 12.206], [1.052, 9.299, 9.174], [5.409, 7.666, 13.813], [0.987, 2.714, 5.452], [4.465, 3.394, 10.475], [1.383, 4.032, 7.603], [1.86, 5.415, 5.441], [4.829, 0.07, 7.728], [0.721, 2.859, 10.187], [8.488, 2.367, 10.348], [2.594, 0.757, 6.525], [7.766, 3.491, 6.52], [0.472, 5.021, 14.215], [0.278, 0.039, 5.645], [2.464, 6.873, 5.911], [5.459, 7.004, 12.25], [0.528, 1.597, 7.834], [10.544, 7.282, 10.839], [1.073, 1.298, 6.304], [3.474, 1.937, 18.422], [5.357, 1.182, 16.905], [9.326, 6.377, 17.879], [2.921, 8.503, 23.03], [1.45, 8.506, 21.636], [0.676, 5.288, 17.581], [9.421, 8.514, 21.429], [2.922, 1.501, 23.029], [0.696, 0.044, 16.112], [0.736, 1.428, 17.64], [5.653, 4.893, 16.997], [1.775, 10.254, 23.45], [5.935, 3.192, 19.674], [2.922, 4.999, 23.027], [10.838, 3.252, 21.914], [10.389, 2.163, 15.11], [8.175, 5.004, 23.014], [4.22, 6.752, 23.399], [5.584, 6.753, 21.924], [3.609, 2.118, 16.321], [4.218, 10.252, 23.405], [1.012, 3.274, 19.774], [1.134, 8.848, 16.996], [2.365, 3.681, 16.099], [9.421, 1.503, 21.432], [9.021, 10.261, 15.709], [1.453, 5.002, 21.631], [5.582, 10.253, 21.926], [5.588, 5.072, 18.972], [2.67, 9.905, 19.212], [5.049, 8.511, 17.412], [6.568, 8.769, 14.072], [4.167, 8.507, 21.444], [7.693, 5.538, 18.544], [7.184, 3.945, 14.451], [3.603, 4.867, 18.645], [10.858, 6.647, 19.774], [6.697, 8.504, 21.63], [5.586, 3.252, 21.923], [0.987, 8.572, 18.978], [8.425, 6.963, 16.149], [6.699, 1.501, 21.637], [7.411, 0.773, 18.475], [10.84, 6.754, 21.912], [4.262, 8.506, 19.171], [9.472, 6.756, 23.382], [7.029, 10.251, 23.448], [8.174, 8.505, 23.015], [9.425, 5.005, 21.429], [1.791, 1.305, 19.301], [1.774, 3.253, 23.45], [9.47, 10.256, 23.392], [4.171, 1.5, 21.443], [2.626, 7.258, 18.908], [9.196, 0.903, 14.117], [9.432, 8.264, 18.423], [8.176, 1.502, 23.02], [10.836, 10.256, 21.917], [4.219, 3.249, 23.399], [5.531, 1.334, 18.864], [0.414, 3.918, 15.851], [6.699, 5.004, 21.629], [7.03, 3.257, 23.445], [1.777, 6.751, 23.445], [5.44, 6.882, 19.806], [9.47, 3.255, 23.385], [1.804, 5.18, 19.296], [4.171, 4.999, 21.443], [7.232, 5.326, 15.925], [1.453, 1.504, 21.634], [7.031, 6.755, 23.443], [10.75, -0.169, 19.82], [8.562, 10.029, 12.762], [2.767, 10.229, 13.475], [0.515, 10.156, 14.119], [9.689, 3.811, 12.173], [8.915, 8.193, 14.174], [6.863, 5.203, 12.466], [8.164, 9.516, 19.681], [6.357, 10.241, 12.307], [0.539, 6.063, 11.774], [3.95, 8.29, 14.037], [3.343, 6.504, 16.189], [8.839, 2.854, 18.899], [6.645, 9.935, 16.319], [5.5, 10.083, 19.83], [9.003, 4.384, 16.527], [7.117, 1.335, 14.162]]}, "run_times": ["melt and quench of 2 cells with the learned potential PET-MAD, 64 runs (160 atoms): 3,443 to 6,582 s each on 4 vCPUs (AMD EPYC, Intel Xeon).", "r²SCAN relaxation, 127 runs (160 atoms): 231 to 2,718 s each on 16 vCPUs (AMD EPYC, Intel Xeon).", "HSE06 single point, 4 runs (160 atoms): 812 to 946 s each on 16 vCPUs (Intel Xeon)."]}